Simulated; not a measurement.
{"formula": "Ti5Ta", "space_group": "Cm", "property": "electric field gradients and quadrupole couplings", "method": {"name": "r²SCAN", "program": "dft", "known_error": "In our tests on 74 crystals, none a known magnet or with a U, 83 quadrupole couplings lay typically 10% from the measured ones, but small ones can be far off, and in four salts with nearly degenerate d orbitals Fe's Mössbauer splittings were mostly 1.6 to 3 times too large."}, "notes": ["The gradients are for atoms at rest. Vzz is the tensor's principal value of largest size. A coupling is the size of eQVzz/h, for the isotope's tabulated quadrupole moment Q (Stone, IAEA, INDC(NDS)-0833, 2021). A site's number counts its element's sites in the structure's order.", "Spin–orbit coupling is left out, which can move the gradients at and beside Ta. In our tests it moved some heavy elements' by next to nothing, and Bi's in Bi₂Se₃ by over half.", "The gradients are those of the magnetic state, whose order, uneven filling of the orbitals or slight distortion can give a site a gradient or an asymmetry that the structure's symmetry forbids. Where it makes a site's atoms differ, the largest is given. An NQR line leaves out the hyperfine field of that order, which would split it."], "caution": "Some of these results are doubtful; see the notes after them.", "values": {"sites": {"Ti1": {"Vzz_1e21_V_per_m2": 0.95, "asymmetry": 0.71, "Vzz_axis": "along b (towards a neighbouring Ti)", "isotope": "49Ti", "quadrupole_coupling_size_MHz": 5.67, "highest_NQR_line_MHz": 1.15}, "Ti2": {"Vzz_1e21_V_per_m2": -1.06, "asymmetry": 0.1, "Vzz_axis": "at 85° to its shortest bond (to Ti)", "isotope": "49Ti", "quadrupole_coupling_size_MHz": 6.33, "highest_NQR_line_MHz": 1.36}, "Ti3": {"Vzz_1e21_V_per_m2": 1.93, "asymmetry": 0.64, "Vzz_axis": "along a (towards a neighbouring Ti)", "isotope": "49Ti", "quadrupole_coupling_size_MHz": 11.5, "highest_NQR_line_MHz": 2.36}, "Ti4": {"Vzz_1e21_V_per_m2": 2.36, "asymmetry": 0.7, "Vzz_axis": "towards a neighbouring Ti", "isotope": "49Ti", "quadrupole_coupling_size_MHz": 14.1, "highest_NQR_line_MHz": 2.86}, "Ti5": {"Vzz_1e21_V_per_m2": 1.17, "asymmetry": 0.92, "Vzz_axis": "along b (towards a neighbouring Ti)", "isotope": "49Ti", "quadrupole_coupling_size_MHz": 6.98, "highest_NQR_line_MHz": 1.36}, "Ta": {"Vzz_1e21_V_per_m2": 13.0, "asymmetry": 0.52, "isotope": "181Ta", "quadrupole_coupling_size_MHz": 997, "highest_NQR_line_MHz": 208}}}, "structure": {"cell": {"a": 10.861, "b": 2.789, "c": 8.044, "beta": 120.72}, "sites": [["Ti", "2a", 0, 0, 0], ["Ti", "2a", 0.0024, 0, 0.3388], ["Ti", "2a", 0.2518, 0, 0.9959], ["Ti", "2a", 0.4905, 0, 0.6623], ["Ti", "2a", 0.7455, 0, 0.665], ["Ta", "2a", 0.7454, 0, 0.3259]], "relaxed_in": "r²SCAN", "starting_structure": "a calculated one from the Alexandria database"}, "ground_state": {"method": "r²SCAN", "program": "dft", "energy_above_hull_meV_per_atom": 55, "magnetic_order": "antiferromagnetic"}, "notes_on_the_results": {"notes": ["At Ta, a coarser mesh of k-points may change the gradient by up to a quarter, or by 0.04 × 10²¹ V/m² where it is small.", "Where the asymmetry is near 1, Vzz's sign and axis say little.", "The remaining notes are on the crystal's structure and ground state.", "DFT often gives a metal weak moments that the real one lacks, so this one's may not be real."]}, "run_times": {"this_property": ["r²SCAN single point with electric field gradients, 2 runs (12 atoms, spin-polarised): 1.7 min (440 k-points) and 1.9 min (896 k-points) on 16 vCPUs (AMD EPYC)."]}}